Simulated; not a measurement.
{"formula": "TaVC2", "space_group": "R-3m", "property": "optical response and colour of a metal", "method": {"name": "r²SCAN", "program": "dft", "known_error": "In our tests on 21 metals, its reflectance near 633 nm missed the measured one by 4 percentage points in the median, but by 19 to 28 in copper, TiN and AuAl₂, and in an earlier test by 38 in VN."}, "notes": ["The spectrum is that of independent particles, without local fields or spin–orbit coupling. The free electrons' damping isn't calculated, but taken as 0.1 eV. The transitions between bands are smeared by 0.1 eV, and their lifetimes, which would smooth peaks and dips, are left out.", "A reflectance is a flat surface's at normal incidence, and the colour is that of its mirror reflection in daylight. They and ε are means over polarisations. The film is free-standing and has that mean ε, and the sunlight is AM1.5G. The sphere is far smaller than the wavelength, and a value for a range is a mean over photon energy. The dip is the lowest clear local minimum from 390 to 750 nm, and its place is only rough.", "These are the figures of the magnetic order that is given, and can change much with that order. The plasma energy and colour can be far off if the moments are false. Its magnetic order, with its orbitals, has less symmetry than the structure, and so adds to any difference between polarisations. Domains, or warmth, would average that part out.", "The lowest plasmon is taken as the first energy at which ε₁ rises through zero with an ε₂ under 2, or under 5 if that zero is sharp. The strongest peak of energy loss can lie far higher. Over 8 eV ε₁ often grazes zero, so the plasmon can be many eV wide, and another zero could have counted. Its energy hasn't been tested against measurement.", "The remaining notes are on the crystal's structure and ground state.", "r²SCAN can give a metal moments that are too large, or that the real one lacks, and can choose the wrong order."], "caution": "The crystal's structure or ground state is in some doubt; see the notes after the results.", "structure": {"cell": {"a": 3.074, "c": 14.85}, "sites": [["Ta", "3a", 0, 0, 0], ["V", "3b", 0, 0, 0.5], ["C", "6c", 0, 0, 0.2466]], "relaxed_in": "r²SCAN", "starting_structure": "a calculated one from the Alexandria database"}, "values": {"unscreened_plasma_energy_of_free_electrons_eV": 4.55, "polarisation_of_plasmon_and_onset": "none, as they are those of the mean ε", "lowest_plasmon_eV": 11.62, "interband_onset_eV": null, "reflectance_percent": {"450 nm": 41, "550 nm": 45, "633 nm": 49, "650 nm": 51}, "permittivity_at_633_nm": {"ε1": -0.38, "ε2": 15}, "dip_in_reflectance": {"wavelength_nm": 430, "reflectance_percent": 40}, "interband_ε2": {"0.5 eV": 61, "0.75 eV": 71, "1 eV": 47, "1.25 eV": 32, "1.5 eV": 20, "2 eV": 14, "3 eV": 13, "5 eV": 12}, "plasmonic_quality_−ε1/ε2_at_633_nm": 0.03, "colour_CIELAB": {"L*": 73, "a*": 1, "b*": 5, "C*": 5}, "sunlight_absorbed_by_an_opaque_piece_percent": 42, "daylight_through_a_10_nm_film_percent": 31, "width_of_hyperbolic_range_eV": null, "absorption_of_a_small_sphere_in_water_um2_per_um3": {"400 to 700 nm": 15, "700 to 1350 nm": 5.4}, "mean_interband_ε2_from_800_to_2500_nm": 47}, "ground_state": {"method": "r²SCAN", "program": "dft", "energy_above_hull_meV_per_atom": 62, "magnetic_order": "antiferromagnetic"}, "notes_on_the_results": {"notes": ["The free electrons' plasma energy is 4.55 eV (4.5 across c and 4.6 along c). The mean ε₁ first rises through zero at 1.98 eV, but with an ε₂ of 15 that is too damped to count as a plasmon. The lowest zero that is sharp, or has little loss, is the plasmon at 11.62 eV.", "Up to 8 eV, the mean ε₂ of the transitions between bands has local peaks of 73 at 0.7 eV and 18 at 3.3 eV. It is already over 1 at 0.3 eV, the lowest energy that is looked at, so no onset is given. A clear window, in which it stays under 1 just above the plasmon, is looked for only where the plasmon lies under 5 eV.", "At 633 nm, by axis, ε is −0.09 + 15i across c and −0.96 + 14i along c. Depending on the polarisation, the reflectance runs from 48 to 51%, a contrast of 4 points by the unrounded values.", "Between 0.5 and 5 eV, a small sphere of it in water absorbs with its most prominent peak at 2.68 eV, where its cross-section for each volume is 17 μm² per μm³ and ε is 3.6 + 12i for the polarisation that absorbs most. By 5 eV that cross-section has risen further, to 39. The sphere's plasmon needs ε₁ near −3.5 and a small ε₂.", "From 3.58 eV to 4.24 eV, ε₁ is negative for one polarisation and positive for another, and that is the widest of several such stretches. But to count as hyperbolic it has to be larger in size than ε₂ in both, and no such range is 0.05 eV wide. Within that stretch it comes nearest at 3.84 eV, where ε is 2.6 + 13i across c and −1.1 + 14i along c.", "The order of its spins splits polarisations that the structure makes alike, so its contrast between polarisations and any hyperbolic range may owe something to that order, and aren't given as values.", "The remaining notes are on the crystal's structure and ground state.", "In its magnetic order, a distortion strains the crystal by up to 0.2%, which is averaged out in the structure that is given."]}, "run_times": {"this_property": ["r²SCAN single point with independent-particle optics (8 atoms, 2,662 k-points, 48 empty bands, spin-polarised): 31 min on 16 vCPUs (AMD EPYC)."]}}